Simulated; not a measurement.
{"formula": "Cu2ZrTe2Se", "space_group": "C2/m", "property": "electric field gradients and quadrupole couplings", "method": {"name": "r²SCAN", "program": "dft", "known_error": "In our tests on 74 crystals, 83 quadrupole couplings of various elements lay typically 10% from the measured ones, and within 25% four times in five, though small ones can be far off."}, "notes": ["The gradients are for atoms at rest. Vzz is the tensor's principal value of largest size. A coupling is the size of eQVzz/h, for the isotope's tabulated quadrupole moment Q (Stone, IAEA, INDC(NDS)-0833, 2021). A site's number counts its element's sites in the structure's order.", "Spin–orbit coupling is left out, which can move the gradients at and beside Te. In our tests it moved some heavy elements' by next to nothing, and Bi's in Bi₂Se₃ by over half.", "The remaining notes are on the crystal's structure and ground state.", "r²SCAN puts Cu's and Ag's filled d levels too high, so such a compound's gap is typically 0.6 to 1.1 eV too narrow, and can close."], "caution": "Some of these results are doubtful; see the notes after them.", "values": {"sites": {"Cu1": {"Vzz_1e21_V_per_m2": 3.36, "asymmetry": 0.29, "Vzz_axis": "at 82° to its shortest bond (to Se)", "isotope": "63Cu", "quadrupole_coupling_size_MHz": 17.9, "highest_NQR_line_MHz": 9.06}, "Cu2": {"Vzz_1e21_V_per_m2": 2.78, "asymmetry": 0.94, "Vzz_axis": "at 81° to its shortest bond (to Se)", "isotope": "63Cu", "quadrupole_coupling_size_MHz": 14.8, "highest_NQR_line_MHz": 8.43}, "Zr": {"Vzz_1e21_V_per_m2": -5.59, "asymmetry": 0.03, "isotope": "91Zr", "quadrupole_coupling_size_MHz": 23.8, "highest_NQR_line_MHz": 7.14}, "Te1": {"Vzz_1e21_V_per_m2": 17.0, "asymmetry": 0.63}, "Te2": {"Vzz_1e21_V_per_m2": -13.0, "asymmetry": 0.3}, "Se": {"Vzz_1e21_V_per_m2": -16.6, "asymmetry": 0.17}}}, "structure": {"cell": {"a": 20.601, "b": 4.03, "c": 7.266, "beta": 102.05}, "sites": [["Cu", "4i", 0.0516, 0, 0.1434], ["Cu", "4i", 0.2853, 0, 0.5801], ["Zr", "4i", 0.3559, 0, 0.9633], ["Te", "4i", 0.0716, 0, 0.7989], ["Te", "4i", 0.2503, 0, 0.2186], ["Se", "4i", 0.4065, 0, 0.6735]], "relaxed_in": "r²SCAN", "starting_structure": "a calculated one from the Open Quantum Materials Database"}, "ground_state": {"method": "r²SCAN", "program": "dft", "energy_above_hull_meV_per_atom": 21, "magnetic_order": "none"}, "notes_on_the_results": {"notes": ["By Löwdin's projections, Cu1's d orbitals hold 9.76 electrons, and dxy + dx²−y² − (dxz + dyz)/2 − dz² is +0.06, with z along the axis of Vzz; Cu2's d orbitals hold 9.80 electrons, and dxy + dx²−y² − (dxz + dyz)/2 − dz² is +0.06, with z along the axis of Vzz. These counts move charge from anions to cations, so they compare only between sites with like neighbours, and to about 0.03 electron. A positive imbalance makes Vzz more positive, but uneven p orbitals, which aren't counted, often outweigh it.", "At Zr, Te1, Te2 and Se, a coarser mesh of k-points may change the gradient by up to a quarter, or by 0.04 × 10²¹ V/m² where it is small.", "Where the asymmetry is near 1, Vzz's sign and axis say little."]}, "run_times": {"this_property": ["r²SCAN single point with electric field gradients, 2 runs (12 atoms): 25 s (336 k-points) and 44 s (756 k-points) on 16 vCPUs (AMD EPYC).", "r²SCAN single point (12 atoms, 336 k-points): 30 s on 16 vCPUs (AMD EPYC).", "Together these used 26 vCPU-minutes."]}}